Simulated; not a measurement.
{"formula": "MgZnSe2", "space_group": "I-42d", "property": "relaxed structure and formation energy", "method": {"name": "r²SCAN+rVV10", "program": "dft", "known_error": "On compounds with a large volume per atom in our tests, it missed measured formation enthalpies by 0.06 eV per atom and volumes by 1.7% on average. Its competing phases and elements may have used one too. Put on one zero, their energies agreed within 0.13 meV per atom in nine of ten, but about one magnetic run in fifty ended in another state."}, "notes": ["A learned potential took the relaxation's first steps, and DFT finished it. No distortion of lower symmetry was looked for, except any that an order of spins or orbitals brings, so the crystal may be unstable against one.", "The hull is built from a list of measured and predicted phases of these elements, in the same method. Most of those were relaxed by a learned potential and then loosely by DFT, which in a few left the potential's cell as it was.", "The formation energy is relative to hcp Mg, hcp Zn and trigonal Se.", "The gap in r²SCAN+rVV10 is typically 20 to 30% too narrow, by our tests."], "values": {"formation_energy_eV_per_atom": -1.126, "energy_above_hull_meV_per_atom": 25, "cohesive_energy_eV_per_atom": 3.35, "band_gap_eV": 2.58, "gap_is_direct": true, "least_direct_gap_eV": 2.58, "density_g_per_cm3": 4.25, "volume_Å3_per_atom": 24.21, "magnetic_order": "none", "dimensions_of_bonding": 3, "is_polar": false, "nearest_neighbours_Å": {"Zn–Se": 2.45, "Mg–Se": 2.56}, "neighbours": {"Mg": "4 Se at 2.56 Å [MgSe₄ tetrahedron]", "Zn": "4 Se at 2.45 Å [ZnSe₄ tetrahedron]", "Se": "2 Zn at 2.45 Å and 2 Mg at 2.56 Å"}, "lowest_mixture_of_other_formulas": [{"formula": "MgSe", "space_group": "Fm-3m", "share_of_atoms": 0.5, "formation_energy_eV_per_atom": -1.473, "structure_is_from": "the Materials Project"}, {"formula": "ZnSe", "space_group": "F-43m", "share_of_atoms": 0.5, "formation_energy_eV_per_atom": -0.828, "structure_is_from": "the Materials Project"}], "energy_above_that_mixture_meV_per_atom": 25}, "structure": {"cell": {"a": 5.8, "c": 11.514}, "sites": [["Mg", "4a", 0, 0, 0], ["Zn", "4b", 0, 0, 0.5], ["Se", "8d", 0.2657, 0.25, 0.125]], "relaxed_in": "r²SCAN+rVV10", "before_relaxation": {"source": "a calculated one from the Alexandria database", "space_group": "I-42d", "cell": {"a": 5.886, "c": 11.698}, "sites": [["Mg", "4a", 0, 0, 0], ["Zn", "4b", 0, 0, 0.5], ["Se", "8d", 0.2646, 0.25, 0.125]]}}, "notes_on_the_results": {"notes": ["Through its 4 Se, Mg shares corners with 4 Mg (Mg–Se–Mg 106°) and 8 Zn. Through its 4 Se, Zn shares corners with 8 Mg and 4 Zn (Zn–Se–Zn 113°).", "Another structure of this formula, one from Alexandria in space group Pna2_1, lies 1 meV per atom below the crystal, which counts as a tie, and has nearly the same volume.", "No moments survive from a start with parallel spins.", "The band gap is direct, at Γ."]}, "run_times": {"relaxation_and_ground_state": ["The learned potential PET-MAD, first guess at the structure, which DFT may not use (8 atoms): 15 s on 4 vCPUs (AMD EPYC).", "r²SCAN+rVV10 single point, 2 runs (8 atoms): 9 s (200 k-points) and 10 s (75 k-points, spin-polarised) on 4 vCPUs (AMD EPYC).", "r²SCAN+rVV10 relaxation (8 atoms, 75 k-points, 5 steps): 10 s on 4 vCPUs (AMD EPYC).", "r²SCAN+rVV10 single point with band energies, 2 runs (8 atoms, 75 k-points): 8 s (bands at 3 k-points) and 11 s (bands at 49 k-points) on 4 vCPUs (AMD EPYC).", "Together these used 4.2 vCPU-minutes."]}}